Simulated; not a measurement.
{"formula": "Ni3CrS4", "space_group": "P-43m", "property": "magnetic moments under pressure", "method": {"name": "r²SCAN, from cells of slightly less and more volume with the shape and atoms relaxed, at 0 K", "program": "dft", "known_error": "In our tests of r²SCAN on three strongly magnetic metals, the net moment's fall with pressure was within 12% of the measured one in two of them, but three times too small in YFe₂, and in 29 crystals whose d ln m/d ln V was 1 or more, another meta-GGA found no magnetic order in half, and typically differed by a factor of two in the rest."}, "notes": ["The remaining notes are on the crystal's structure and ground state.", "Without a U, r²SCAN can turn an insulating sulfide or selenide with moments into a metal, as r²SCAN did GaV₄S₈ in our tests, though most such metals had no gap in HSE06 either.", "r²SCAN can give a metal moments that are too large, or that the real one lacks, and can choose the wrong order."], "structure": {"cell": {"a": 5.176}, "sites": [["Ni", "3c", 0, 0.5, 0.5], ["Cr", "1b", 0.5, 0.5, 0.5], ["S", "4e", 0.2597, 0.2597, 0.2597]], "relaxed_in": "r²SCAN", "starting_structure": "a calculated one from the Open Quantum Materials Database"}, "values": {"log_moment_slope_with_log_volume": 6.09, "hydrostatic_bulk_modulus_GPa": 58.7}, "ground_state": {"method": "r²SCAN", "program": "dft", "energy_above_hull_meV_per_atom": 73, "magnetic_order": "ferrimagnetic"}, "notes_on_the_results": {"notes": ["With 2% less and more volume (steps of 0.02 in ln V), and the shape and atoms relaxed, in the same magnetic order, the pressure changes by +1.22 and −1.13 GPa, which is a bulk modulus of 58.7 GPa.", "The integral of the spin density's size, which is 0.32 μB per atom, changes by −12.08% when squeezed and by +12.30% when stretched, so d ln m/d ln V is 6.09. The net moment changes by −0.034 and +0.053 μB per formula unit."]}, "run_times": {"this_property": ["r²SCAN relaxation in a fixed cell, 3 runs (8 atoms, 686 k-points, spin-polarised): from 11 s (2 steps) to 24 s (3 steps) on 16 vCPUs, summing to 57 s."]}}